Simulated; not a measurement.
{"formula": "AgInGa2", "space_group": "C2/m", "property": "Bader charges", "method": {"name": "r²SCAN, with Bader's analysis of the density", "program": "our DFT code", "known_error": "In our tests on over 100 crystals, our DFT code's and VASP's mean charges of an element differed by 0.01 e in the median, and by about 0.3 e at most, in perchlorates, where our DFT code's match a calculation with all the electrons."}, "notes": ["A Bader charge is not an oxidation state: in a salt it's usually smaller, and in an alloy it also counts how the atoms share the space.", "Our own script averages the atoms' charges, and gives any maximum of the density on a bond between two like atoms of a non-metal or metalloid to those atoms.", "Electrons between the atoms, as in an electride, count as an atom's unless the density has a maximum there."], "structure": {"cell": {"a": 8.555, "b": 3.127, "c": 6.09, "beta": 95.81}, "sites": [["Ag", "2a", 0, 0, 0], ["In", "2c", 0, 0, 0.5], ["Ga", "4i", 0.2739, 0, 0.7948]], "relaxed_in": "r²SCAN", "starting_structure": "a calculated one from the Alexandria database"}, "values": {"mean_charges_e": {"Ag": -0.33, "In": 0.18, "Ga": 0.07}, "mean_basin_volumes_Å3": {"Ag": 19.7, "In": 23.4, "Ga": 19.0}}, "ground_state": {"method": "r²SCAN", "program": "our DFT code", "energy_above_hull_meV_per_atom": 111, "magnetic_order": "none"}, "run_times": {"this_property": ["Our DFT code, r²SCAN single point with Bader charges (4 atoms, 2,916 k-points): 25 s on 16 vCPUs (Intel Xeon)."]}}